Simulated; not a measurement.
{"title": "Selective deposition: binding and first reactions of Hacac [acetylacetone (enol)] on Si(100)-(2×1), with one H on each dimer atom", "notation": "A star marks what is bound to the surface. acac is acetylacetonato.", "series": [{"series": "Selective deposition: Hacac [acetylacetone (enol)] on each surface", "what_changes": "the surface"}, {"series": "Selective deposition: each inhibitor on Si(100)-(2×1), with one H on each dimer atom", "what_changes": "the inhibitor"}], "method": {"slab": "The slab was cut from the bulk crystal, with 7 atomic layers and an H-capped back. The lowest 2 layers and their H are held. For this record DFT relaxed all but the 32 held atoms of the slab's 80 (Si₅₆H₂₄), in a periodic cell of 10.87 by 10.87 Å at 90° (1.18 nm²) that is 32.5 Å high.", "dft": "Plane-wave PAW DFT, with a cutoff of 540 eV (around which the plane waves fade out), a 2×2 mesh of k-points shifted from Γ by 0.5 and 0.5 of a step, Gaussian smearing of 0.01 eV and a dipole correction. Each gas is one molecule in a box, at the same cutoff. Structures were converged on r²SCAN+rVV10's own forces, to 0.03 eV/Å unless a doubt says otherwise, by our optimiser, in which a learned potential only chooses the next point. Each energy is then a single point with a search for lower electronic states, magnetic ones included. The values in HSE06-D3(BJ), optB88-vdW, rev-vdW-DF2 and ωB97M-V are such single points on r²SCAN+rVV10's structures, and not those methods' own minima or saddles. ωB97M-V was run only where r²SCAN+rVV10 gives the slab a gap of over 1.2 eV in all the states concerned.", "search_for_poses": "Poses of the whole molecule were proposed by the learned potential PET-MAD-S 1.6.0 and another learned potential, from 240 starts and by brief heating. DFT relaxed 6 of the lowest. The bound state is the lowest that stayed whole, of those and of the reactions' own starts, and a lower one may exist.", "search_for_reactions": "The sorts of reaction were chosen by rule, from the molecule's groups and the face's sites. Each was searched with the potential PET-MAD (PET-MAD-S 1.6, learned from r²SCAN without spin), with D3(BJ) added, from many docked starts at a few sites of each kind and from the lowest poses, by climbing from half-made bonds and by driving them. A second search with a learned potential proposed further paths. DFT followed the likeliest paths of the likeliest sorts, going by their tops and by how firmly their products are held. A product is its own path's, and a lower one may lie at another site. A saddle has a negative curvature in DFT, and was followed down on both sides. No barrier was searched for between the gas, the bound state and a path's own start, unless its outcome or doubts say so. A lower path, or another reaction altogether, may exist.", "warnings": "The optimiser's points go through the program's interface for dynamics, which can warn of a trajectory's energy whenever the search jumps to an unrelated structure. A real change of electronic state at a given structure shows against its single point, and is then listed as a doubt.", "states": "All of these are r²SCAN+rVV10's, unless a key names another method. An atom's number is its place in the cell, and a bonded neighbour is any atom within about 1.3 times the sum of the covalent radii, which at a saddle can be a mere contact. Energies count from the surface before the step, with any arriving gas far away. An imaginary wavenumber is from DFT's curvature along a direction that the optimiser's model gave, so its size is a lower limit. Bader's charges are left out where their basins were doubtful, and on a slab with covalent bonds between like atoms, where their signs can mislead. Löwdin's are on another scale, and are too positive by the electrons that their orbitals miss, as their mean shows. A slab's gap and edges are those of the whole thin slab at its k-points, surface states and underside included, so they aren't the material's own. Those points omit Γ, so they can overstate even the slab's gap, and serve only to compare states. Where a molecule has no bound empty level, its LUMO is a state of its box. The dipole is the whole cell's, and is positive where its positive end is on top. Lists of vibrations hold the other atoms still, and so can give a smaller imaginary one. Positions are those of the molecule and the atoms that hold it, with the vacuum along +z."}, "known_errors": ["This method's transition states missed our check against measurements: r²SCAN+rVV10 put 18 of 19, mostly of small molecules on silicon and metals, lower against the gas than experiments do, and was off by 0.38 eV on average (76% of their mean size, or 3.7 decades in a rate at 250 °C), and rev-vdW-DF2 by 0.30 eV (59%). A second check judged r²SCAN+rVV10's mean errors by pass marks that we fixed beforehand. Its measurements are mostly of small molecules, and its desorptions mostly of weakly bound ones, near 200 K. The 55 free-energy barriers to desorption from metals were 22% off, mostly too high, which passes, but is no better than guessing one value for all (rev-vdW-DF2 was 30% off, mostly too low, and misses). Without Au and Ag r²SCAN+rVV10's error is 32%, which would miss. The 31 on bare oxides and graphite were 18% off, which passes (rev-vdW-DF2 was 29% off, and misses). The 20 prefactors of desorption were 1.5 decades off, mostly too high, which only just passes, but is no better than guessing one value for all. The 16 free-energy barriers to a first reaction on metals were 26% off, mostly too low, which misses (rev-vdW-DF2 was 26% off, mostly too low, and misses). The 14 free-energy barriers to a layer's decomposition on metals were 51% off, mostly too high, which misses, and is no better than guessing one value for all (rev-vdW-DF2 was 50% off, and misses). The worst was four times too high, in a perfect layer that left its fragments no free site, and 3 more layers gave no value. The 10 chances that a precursor reacts at a collision were 4.2 decades off, too high in 8, which misses, and is no better than guessing one value for all (rev-vdW-DF2 was 4.0 decades off, too high in 8, and misses). About half of those references are our estimates from the dose that saturates a face, whereas the calculation is for its best site. The 12 chances that H₂ or CH₄ reacts at a collision with a metal were 1.6 decades off, too high in 12, which passes (rev-vdW-DF2 was 1.0 decades off, too high in 10, and passes). The 43 full layers' densities were 27% off, which misses. On metals the outcome was right for 42 of 43 molecules that react on heating, and 18 of 27 that leave whole, which misses. Another 5 of its slowest cases hadn't ended. No rate was checked for a precursor of Mo, Ru or Hf, on a native oxide, or for any precursor on a layer.", "In r²SCAN+rVV10, 39 bound states moved by 0.02 eV on average (1% of the binding), and by 0.2 eV at most. The tops of 34 fastest reactions moved by 0.11 eV (11% of the barrier): four were lower by 0.1 to 0.5 eV, and three were higher, the worst by 0.8 and 1.2 eV. Once a slower reaction's top fell by 0.5 eV, which made it the fastest. Both searches share their potentials and their rules for sites, so they can miss the same path.", "Outside the rates, energies are electronic ones, extrapolated to no smearing, with no zero-point, thermal or entropy terms and no spin–orbit coupling. They hold for this slab and coverage, and the slab's size wasn't varied for this case.", "The face is one ideal slab, without steps, defects or impurities other than any that its description names, and it carries one such molecule in each cell.", "These are calculated steps on ideal slabs, and no forecast of whether or where a film grows, even where the methods agree. A rule that we built on such steps called 22 of 50 published cases of selective deposition rightly (44%), where always saying “no selectivity” gets 25.", "Our H-terminated Si(100) is taken to keep all its H, but a dimer's loss of H₂ costs only 2.2 eV on average in r²SCAN+rVV10. So a hot face has some bare dimers, whose reactions are left out, and can outweigh those that are given."], "doubts": ["This is the flat monohydride, whereas a wafer that was last cleaned in HF is rougher and richer in H."], "binding": {"value": {"quantity": "adsorption energy, which is negative where it binds. With its sign turned it's the barrier to desorption, if none lies in the way of adsorption", "eV": {"r²SCAN+rVV10": -0.38, "HSE06-D3(BJ)": -0.43, "optB88-vdW": -0.52, "rev-vdW-DF2": -0.35, "ωB97M-V": -0.54}, "agreement": "The slab's 5 methods with dispersion agree on the sign, and span 0.19 eV, or 50% of r²SCAN+rVV10's value."}, "relaxed_poses_above_the_lowest_in_r²SCAN+rVV10_eV": "0.00 (it reacted), 0.00 (it reacted), 0.30, 0.30, 0.36, 0.37. These are the relaxations' own energies, before any search for a lower magnetic state.", "held_by": "no bond or hydrogen bond, going by distances", "shortest_distances_Å": {"its O to the face's Si": 3.26}, "states": {"the surface alone": {"bonded_neighbours_Å": {"Si49": "H73 1.49, Si41 2.36, Si48 2.36, Si52 2.41", "Si54": "H78 1.49, Si46 2.36, Si45 2.36, Si55 2.41"}, "loewdin_charges_e": {"Si49": 0.15, "Si54": 0.15, "mean of all atoms": 0.04}, "gap_eV": {"r²SCAN+rVV10": 1.69, "HSE06-D3(BJ)": 2.12}, "band_edges_from_the_vacuum_eV": {"r²SCAN+rVV10": {"highest_filled": -5.24, "lowest_empty": -3.56}, "HSE06-D3(BJ)": {"highest_filled": -5.49, "lowest_empty": -3.37}}, "dipole_e_Å": 0.04}, "the free molecule": {"bonded_neighbours_Å": {"O83": "C82 1.25"}, "loewdin_charges_e": {"O83": -0.43, "mean of all atoms": 0.04}, "homo_lumo_gap_eV": {"r²SCAN+rVV10": 4.08, "HSE06-D3(BJ)": 4.96}}, "the bound molecule": {"bonded_neighbours_Å": {"Si49": "H73 1.49, Si41 2.36, Si48 2.36, Si52 2.39", "Si54": "H78 1.49, Si46 2.36, Si45 2.36, Si55 2.39", "O83": "C82 1.25"}, "loewdin_charges_e": {"Si49": 0.16, "Si54": 0.16, "O83": -0.43, "mean of all atoms": 0.04}, "gap_eV": {"r²SCAN+rVV10": 1.68, "HSE06-D3(BJ)": 2.11}, "dipole_e_Å": 0.61}}, "vibrations": {"method": "r²SCAN+rVV10, harmonic, with imaginary wavenumbers written as negative", "moving_atoms": "C5H8O2", "zero_point_energy_less_the_reactants_eV": 0.03, "wavenumbers_per_cm": [3199, 3152, 3144, 3089, 3088, 3028, 3025, 2776, 1657, 1624, 1488, 1464, 1460, 1458, 1448, 1393, 1372, 1358, 1275, 1188, 1047, 1030, 1027, 1026, 1008, 949, 922, 791, 647, 641, 552, 514, 401, 371, 230, 212, 176, 145, 127, 93, 54, 47, 41, 35, 19]}, "positions_Å": "Si41 4.15 6.70 13.75; Si45 -1.43 6.89 13.74; Si46 1.27 9.59 13.76; Si48 1.45 4.00 13.74; Si49 3.29 4.86 14.95; Si52 4.98 3.17 14.90; Si54 -0.58 8.73 14.95; Si55 -2.26 10.42 14.90; H73 3.01 5.13 16.39; H78 -0.31 8.44 16.39; C81 3.20 8.64 18.19; C82 2.25 7.69 17.51; O83 2.21 7.64 16.26; C84 1.42 6.86 18.32; C85 0.54 5.97 17.75; C86 -0.35 5.07 18.51; O87 0.43 5.86 16.44; H88 2.64 9.33 18.83; H89 3.76 9.20 17.45; H90 3.88 8.09 18.84; H91 1.49 6.92 19.40; H92 -0.15 4.03 18.23; H93 -0.23 5.19 19.59; H94 -1.39 5.27 18.24; H95 1.10 6.54 16.08"}, "reactions": [{"sort": "coupling of its O–H with the face's Si–H, which frees H₂", "equation": "Si–H* + Hacac → Si–acac* + H₂", "reacting_bonds": {"where_the_path's_search_began": "at a SiH bonded to three Si, with that group's own hydrogen", "bonds_to_form": ["H79–H95", "O87–Si55"], "bonds_to_break": ["Si55–H79", "O87–H95"]}, "outcome": "Two saddles were found on the path. At the path's start the molecule had already made a five-fold adduct with the face. Driven back in DFT, that met no clear barrier.", "doubts": ["Some of these results are doubtful; see the notes after them."], "values": [{"quantity": "barrier, from the bound molecule to the highest saddle", "eV": {"r²SCAN+rVV10": 1.28, "HSE06-D3(BJ)": 1.38, "optB88-vdW": 1.29, "rev-vdW-DF2": 1.25, "ωB97M-V": 1.61}, "agreement": "The slab's 5 methods with dispersion span 0.36 eV, or 28% of r²SCAN+rVV10's value."}, {"quantity": "energy of the highest saddle, from the reactants apart", "eV": {"r²SCAN+rVV10": 0.9, "HSE06-D3(BJ)": 0.95, "optB88-vdW": 0.77, "rev-vdW-DF2": 0.89, "ωB97M-V": 1.07}, "agreement": "The slab's 5 methods with dispersion agree on the sign, and span 0.30 eV, or 33% of r²SCAN+rVV10's value."}, {"quantity": "reaction energy with all the products on the surface, from the reactants apart", "eV": {"r²SCAN+rVV10": -0.45, "HSE06-D3(BJ)": -0.38, "optB88-vdW": -0.69, "rev-vdW-DF2": -0.49, "ωB97M-V": -0.5}, "agreement": "The slab's 5 methods with dispersion agree on the sign, and span 0.31 eV, or 69% of r²SCAN+rVV10's value."}, {"quantity": "reaction energy with the by-product in the gas, from the reactants apart", "eV": {"r²SCAN+rVV10": -0.38, "HSE06-D3(BJ)": -0.29, "optB88-vdW": -0.58, "rev-vdW-DF2": -0.42, "ωB97M-V": -0.39}, "agreement": "The slab's 5 methods with dispersion agree on the sign, and span 0.29 eV, or 76% of r²SCAN+rVV10's value."}, {"quantity": "desorption energy of the by-product, which includes the surface's relaxation afterwards, with no barrier searched for", "eV": {"r²SCAN+rVV10": 0.07, "HSE06-D3(BJ)": 0.09, "optB88-vdW": 0.1, "rev-vdW-DF2": 0.08, "ωB97M-V": 0.11}, "agreement": "The slab's 5 methods with dispersion agree on the sign, and span 0.04 eV, about a value near zero."}], "states": [{"state": "the path's start", "is": "a minimum", "energy_eV": 0.83, "lengths_Å": {"H79–H95": 1.26, "O87–Si55": 3.26, "Si55–H79": 1.58, "O87–H95": 1.03}, "bonded_neighbours_Å": {"Si55": "H79 1.58, O83 1.85, Si47 2.35, Si42 2.38, Si54 2.57", "H79": "Si55 1.58", "O87": "H95 1.03, C85 1.30", "H95": "O87 1.03"}, "loewdin_charges_e": {"Si55": 0.45, "H79": -0.18, "O87": -0.37, "H95": 0.36, "mean of all atoms": 0.04}, "gap_eV": {"r²SCAN+rVV10": 1.28, "HSE06-D3(BJ)": 1.8}, "dipole_e_Å": 0.9, "other_bonds_since_the_reactants": "Si55–O83 formed"}, {"state": "saddle 1", "is": "a saddle", "energy_eV": 0.9, "lengths_Å": {"H79–H95": 0.99, "O87–Si55": 3.21, "Si55–H79": 1.73, "O87–H95": 1.21}, "angles_deg": {"Si55–H79–H95": 108, "O87–H95–H79": 174, "H79–Si55–O87": 41, "H95–O87–Si55": 30}, "imaginary_wavenumber_per_cm": 743, "bonded_neighbours_Å": {"Si55": "H79 1.73, O83 1.77, Si47 2.34, Si42 2.37, Si54 2.52", "H79": "H95 0.99, Si55 1.73", "O87": "H95 1.21, C85 1.27", "H95": "H79 0.99, O87 1.21"}, "loewdin_charges_e": {"Si55": 0.53, "H79": -0.16, "O87": -0.38, "H95": 0.26, "mean of all atoms": 0.04}, "gap_eV": {"r²SCAN+rVV10": 1.56, "HSE06-D3(BJ)": 2.09}, "dipole_e_Å": 0.78, "other_bonds_since_the_reactants": "Si55–O83 formed"}, {"state": "intermediate 1", "is": "a minimum", "energy_eV": -0.23, "lengths_Å": {"H79–H95": 0.74, "O87–Si55": 3.23, "Si55–H79": 4.52, "O87–H95": 3.57}, "bonded_neighbours_Å": {"Si55": "O83 1.68, Si47 2.34, Si42 2.35, Si54 2.42", "H79": "H95 0.74", "O87": "C85 1.23", "H95": "H79 0.74"}, "loewdin_charges_e": {"Si55": 0.59, "H79": 0.03, "O87": -0.43, "H95": 0.03, "mean of all atoms": 0.04}, "gap_eV": {"r²SCAN+rVV10": 1.65, "HSE06-D3(BJ)": 2.09}, "dipole_e_Å": 0.52, "other_bonds_since_the_reactants": "Si55–O83 formed"}, {"state": "saddle 2", "is": "a saddle", "energy_eV": -0.18, "lengths_Å": {"H79–H95": 0.74, "O87–Si55": 2.6, "Si55–H79": 4.09, "O87–H95": 2.65}, "angles_deg": {"Si55–H79–H95": 35, "O87–H95–H79": 174, "H79–Si55–O87": 56, "H95–O87–Si55": 84}, "imaginary_wavenumber_per_cm": 55, "bonded_neighbours_Å": {"Si55": "O83 1.71, Si47 2.35, Si42 2.37, Si54 2.42", "H79": "H95 0.74", "O87": "C85 1.25", "H95": "H79 0.74"}, "loewdin_charges_e": {"Si55": 0.6, "H79": 0.03, "O87": -0.44, "H95": 0.02, "mean of all atoms": 0.04}, "gap_eV": {"r²SCAN+rVV10": 1.66, "HSE06-D3(BJ)": 2.1}, "dipole_e_Å": 0.57, "other_bonds_since_the_reactants": "Si55–O83 formed"}, {"state": "the path's end", "is": "a minimum", "energy_eV": -0.45, "lengths_Å": {"H79–H95": 0.74, "O87–Si55": 1.81, "Si55–H79": 4.02, "O87–H95": 2.6}, "bonded_neighbours_Å": {"Si55": "O87 1.81, O83 1.88, Si47 2.35, Si42 2.43, Si54 2.46", "H79": "H95 0.74", "O87": "C85 1.30, Si55 1.81", "H95": "H79 0.74"}, "loewdin_charges_e": {"Si55": 0.69, "H79": 0.04, "O87": -0.44, "H95": 0.02, "mean of all atoms": 0.04}, "gap_eV": {"r²SCAN+rVV10": 1.59, "HSE06-D3(BJ)": 2.05}, "dipole_e_Å": 0.77, "other_bonds_since_the_reactants": "Si55–O83 formed"}, {"state": "the surface after the step", "is": "a minimum", "lengths_Å": {"O87–Si55": 1.8}, "bonded_neighbours_Å": {"Si55": "O87 1.80, O83 1.88, Si47 2.35, Si42 2.43, Si54 2.47", "O87": "C85 1.30, Si55 1.80"}, "loewdin_charges_e": {"Si55": 0.69, "O87": -0.44, "mean of all atoms": 0.04}, "gap_eV": {"r²SCAN+rVV10": 1.59, "HSE06-D3(BJ)": 2.05}, "band_edges_from_the_vacuum_eV": {"r²SCAN+rVV10": {"highest_filled": -4.08, "lowest_empty": -2.48}, "HSE06-D3(BJ)": {"highest_filled": -4.28, "lowest_empty": -2.22}}, "dipole_e_Å": 0.77, "other_bonds_since_the_reactants": "Si55–O83 formed"}, {"state": "the leaving gas", "is": "a molecule of H₂", "lengths_Å": {"H79–H95": 0.74}, "bonded_neighbours_Å": {"H79": "H95 0.74", "H95": "H79 0.74"}, "loewdin_charges_e": {"H79": 0.04, "H95": 0.04, "mean of all atoms": 0.04}, "homo_lumo_gap_eV": {"r²SCAN+rVV10": 10.91, "HSE06-D3(BJ)": 11.49}}], "vibrations_at_its_top": {"method": "r²SCAN+rVV10, harmonic, with imaginary wavenumbers written as negative", "moving_atoms": "C5H9O2Si", "zero_point_energy_less_the_reactants_eV": -0.08, "wavenumbers_per_cm": [3189, 3147, 3143, 3099, 3090, 3031, 3028, 1753, 1582, 1548, 1494, 1486, 1468, 1460, 1456, 1441, 1383, 1377, 1331, 1250, 1238, 1058, 1050, 1044, 1043, 1026, 966, 927, 816, 804, 676, 653, 559, 553, 485, 412, 389, 350, 330, 189, 183, 176, 140, 122, 106, 105, 93, 52, 39, 27, -758]}, "positions_Å": {"saddle 1": "Si42 6.87 9.43 13.74; Si47 9.61 12.16 13.68; Si54 10.30 8.71 14.94; Si55 8.55 10.53 14.99; H79 7.42 11.78 15.39; C81 9.59 10.19 18.88; C82 8.48 10.34 17.89; O83 8.91 10.66 16.72; C84 7.17 10.13 18.30; C85 5.94 10.35 17.65; C86 4.68 9.96 18.37; O87 5.75 10.89 16.52; H88 9.23 9.98 19.89; H89 10.18 11.11 18.89; H90 10.25 9.39 18.55; H91 7.08 9.76 19.31; H92 4.05 9.39 17.69; H93 4.87 9.38 19.27; H94 4.13 10.87 18.62; H95 6.70 11.37 15.94", "the surface after the step": "Si42 6.94 9.46 13.73; Si47 9.58 12.17 13.73; Si54 10.31 8.64 14.94; Si55 8.68 10.48 15.09; C81 10.61 10.54 18.74; C82 9.45 10.63 17.80; O83 9.75 10.91 16.58; C84 8.13 10.46 18.21; C85 7.09 10.78 17.34; C86 5.67 10.88 17.78; O87 7.30 11.06 16.09; H88 10.29 10.41 19.77; H89 11.22 11.44 18.65; H90 11.24 9.69 18.44; H91 7.91 10.23 19.24; H92 5.05 10.25 17.14; H93 5.55 10.59 18.82; H94 5.33 11.90 17.64"}, "notes_on_the_results": {"doubts": ["The path's start lies 0.83 eV above the reactants apart. No path up to it was converged, so a higher saddle may lie there."]}}, {"sort": "scission of its O–H bond", "equation": "Hacac → acac* + H*, by O–H scission, opening one of the face's Si–Si bonds", "reacting_bonds": {"where_the_path's_search_began": "with the molecule's H brought to a SiH bonded to three Si, and its O to a SiH bonded to three Si, across the bond between those", "bonds_to_form": ["H95–Si49", "O87–Si52"], "bonds_to_break": ["O87–H95", "Si49–Si52"]}, "outcome": "Two saddles were found on the path. The product has a lower form, which a learned potential found and DFT relaxed, and the way to it wasn't calculated. The reaction energy is that form's.", "doubts": ["Some of these results are doubtful; see the notes after them."], "values": [{"quantity": "barrier, from the bound molecule to the highest saddle", "eV": {"r²SCAN+rVV10": 1.32, "HSE06-D3(BJ)": 1.33, "optB88-vdW": 1.27, "rev-vdW-DF2": 1.25}, "agreement": "The slab's 4 methods with dispersion span 0.08 eV, or 6% of r²SCAN+rVV10's value."}, {"quantity": "energy of the highest saddle, from the reactants apart", "eV": {"r²SCAN+rVV10": 0.93, "HSE06-D3(BJ)": 0.9, "optB88-vdW": 0.75, "rev-vdW-DF2": 0.89}, "agreement": "The slab's 4 methods with dispersion agree on the sign, and span 0.18 eV, or 19% of r²SCAN+rVV10's value."}, {"quantity": "reaction energy with all the products on the surface, from the reactants apart", "eV": {"r²SCAN+rVV10": -0.55, "HSE06-D3(BJ)": -0.49, "optB88-vdW": -0.75, "rev-vdW-DF2": -0.51}, "agreement": "The slab's 4 methods with dispersion agree on the sign, and span 0.26 eV, or 47% of r²SCAN+rVV10's value."}], "notes": ["Where two minima follow each other on the path, the saddle between them wasn't located. They can differ in conformation or in bonding."], "states": [{"state": "saddle 1", "is": "a saddle", "energy_eV": 0.93, "lengths_Å": {"H95–Si49": 2.55, "O87–Si52": 4.18, "O87–H95": 1.0, "Si49–Si52": 3.53}, "angles_deg": {"O87–H95–Si49": 138, "Si52–Si49–H95": 63, "H95–O87–Si52": 24, "Si49–Si52–O87": 51}, "imaginary_wavenumber_per_cm": 61, "bonded_neighbours_Å": {"Si49": "H73 1.52, Si41 2.34, Si48 2.34", "Si52": "H76 1.50, O83 1.76, Si44 2.33, Si43 2.33", "O87": "H95 1.00, C85 1.31", "H95": "O87 1.00"}, "loewdin_charges_e": {"Si49": -0.24, "Si52": 0.57, "O87": -0.35, "H95": 0.4, "mean of all atoms": 0.04}, "gap_eV": {"r²SCAN+rVV10": 0.49, "HSE06-D3(BJ)": 0.9}, "dipole_e_Å": 1.16, "other_bonds_since_the_reactants": "Si52–O83 formed"}, {"state": "the settled product", "bonded_neighbours_Å": {"Si49": "H95 1.49, H73 1.49, Si48 2.34, Si41 2.35", "Si52": "H76 1.50, O87 1.75, O83 1.94, Si43 2.37, Si44 2.44", "O87": "C85 1.31, Si52 1.75", "H95": "Si49 1.49"}, "loewdin_charges_e": {"Si49": 0.26, "Si52": 0.81, "O87": -0.45, "H95": -0.07, "mean of all atoms": 0.04}, "gap_eV": {"r²SCAN+rVV10": 1.51, "HSE06-D3(BJ)": 2.02}, "dipole_e_Å": 0.8}], "notes_on_the_results": {"doubts": ["At saddle 1 none of the step's own bonds is clearly forming or breaking: each is either well beyond a bond's length or little changed by the unstable mode, in which H73 moves most. So it's either a very loose saddle or that of another motion on the way, such as a group's turning. Values that rest on it are this path's, and a better path may lie lower."]}}, {"sort": "a reaction in which the face's Si–Si bond parts", "equation": "Hacac → C₅H₈O₂*, with new covalent bonds", "reacting_bonds": {"where_the_path's_search_began": "as in a pose that reacted while it was relaxed", "bonds_to_form": ["O83–Si49", "C82–Si52"], "bonds_to_break": ["Si49–Si52"]}, "outcome": "One saddle was found on the path.", "values": [{"quantity": "barrier, from the bound molecule to the highest saddle", "eV": {"r²SCAN+rVV10": 1.44, "HSE06-D3(BJ)": 1.47, "optB88-vdW": 1.43, "rev-vdW-DF2": 1.37}, "agreement": "The slab's 4 methods with dispersion span 0.10 eV, or 7% of r²SCAN+rVV10's value."}, {"quantity": "energy of the highest saddle, from the reactants apart", "eV": {"r²SCAN+rVV10": 1.06, "HSE06-D3(BJ)": 1.04, "optB88-vdW": 0.91, "rev-vdW-DF2": 1.02}, "agreement": "The slab's 4 methods with dispersion agree on the sign, and span 0.15 eV, or 14% of r²SCAN+rVV10's value."}, {"quantity": "reaction energy with all the products on the surface, from the reactants apart", "eV": {"r²SCAN+rVV10": -0.69, "HSE06-D3(BJ)": -0.76, "optB88-vdW": -0.79, "rev-vdW-DF2": -0.59}, "agreement": "The slab's 4 methods with dispersion agree on the sign, and span 0.20 eV, or 29% of r²SCAN+rVV10's value."}], "notes": ["Where two minima follow each other on the path, the saddle between them wasn't located. They can differ in conformation or in bonding.", "HSE06-D3(BJ)'s values are less sure, since the program warned of the saddle (dispersion reference change)."], "states": [{"state": "the saddle", "is": "a saddle", "energy_eV": 1.06, "lengths_Å": {"O83–Si49": 1.82, "C82–Si52": 3.05, "Si49–Si52": 2.94}, "angles_deg": {"Si52–Si49–O83": 82, "Si49–Si52–C82": 56}, "imaginary_wavenumber_per_cm": 179, "bonded_neighbours_Å": {"Si49": "H73 1.52, O83 1.82, Si48 2.36, Si41 2.37", "Si52": "H76 1.51, Si43 2.34, Si44 2.35", "C82": "O83 1.31, C84 1.40, C81 1.48", "O83": "C82 1.31, Si49 1.82"}, "loewdin_charges_e": {"Si49": 0.47, "Si52": -0.1, "C82": 0.4, "O83": -0.45, "mean of all atoms": 0.04}, "gap_eV": {"r²SCAN+rVV10": 0.75, "HSE06-D3(BJ)": 1.14}, "dipole_e_Å": 1.03}, {"state": "the path's end", "is": "a minimum", "energy_eV": -0.69, "lengths_Å": {"O83–Si49": 1.65, "C82–Si52": 1.96, "Si49–Si52": 3.7}, "bonded_neighbours_Å": {"Si49": "H73 1.49, O83 1.65, Si41 2.35, Si48 2.36", "Si52": "H76 1.50, C82 1.96, Si43 2.36, Si44 2.36", "C82": "O83 1.45, C84 1.50, C81 1.53, Si52 1.96", "O83": "C82 1.45, Si49 1.65"}, "loewdin_charges_e": {"Si49": 0.69, "Si52": 0.37, "C82": 0.07, "O83": -0.58, "mean of all atoms": 0.04}, "gap_eV": {"r²SCAN+rVV10": 1.7, "HSE06-D3(BJ)": 2.14}, "dipole_e_Å": 0.09}]}], "rates": {"about": "Rates are by transition-state theory, from each named method's energies on r²SCAN+rVV10's structures, with a value for each temperature. The spread is the range of the methods' logarithms. rev-vdW-DF2 and optB88-vdW are close kin, so their agreement shows little. Gases are ideal, with their translation, rigid rotation, symmetry number and spin. Calculated vibrations are r²SCAN+rVV10's harmonic ones, of the whole molecule and of the surface's light atoms that it engages. A small imaginary one counts as real, and any under 50 cm⁻¹ is raised to that. Estimated vibrations come from a rule of ours, which turns a gas's rigid motions into soft vibrations and is fitted to calculated ones, so their prefactors are only typical ones. On 919 calculated states, most of them outside that fit, it misses the free energy's thermal part by 12% on average (about 13-fold in a rate at 280 °C), and by far more with bulky ligands, so it's shifted to match a like calculated state where there is one. Every site is taken to cover 0.2 nm², to match the calculated one, to ignore its neighbours and to trap each molecule that strikes it while it's empty. Desorption follows from that by detailed balance. “At once” marks a constant over kT/h, about 10¹³ s⁻¹, where this theory fails and no spread is given. A reaction's rate is how fast an unreacted site is converted for good, if that were its only reaction. A product can fall back until its by-product leaves, or until a further step uses it up, which is assumed to take a second. Only the time that a site spends unreacted is counted, so a rate can exceed that step's. The rate includes the wait for a molecule, so it can't exceed the collisions, and methods that all reach that limit may still differ on the barrier. Tunnelling, other conformers and a weakly bound molecule's free gliding are left out, so the spread isn't the whole error. These are single steps on an ideal face, and not rates of growth.", "celsius": [150, 250, 350, 450], "gas_pressure_Pa": 10, "log10_collisions_with_a_site_per_second": [4.4, 4.4, 4.3, 4.3], "the_whole_molecule": {"vibrations": "calculated", "entropy_of_adsorption_J_per_mol_K_at_250_C_and_1_bar": -168, "desorption": {"log10_rate_constant_per_second": {"r²SCAN+rVV10": ["at once", "at once", "at once", "at once"], "rev-vdW-DF2": ["at once", "at once", "at once", "at once"], "optB88-vdW": [12.1, 13.0, "at once", "at once"], "HSE06-D3(BJ)": ["at once", "at once", "at once", "at once"], "ωB97M-V": [11.9, 12.9, "at once", "at once"]}}, "log10_share_of_sites_taken_if_it_did_not_react": {"r²SCAN+rVV10": [-9.3, -9.9, -10.4, -10.7], "rev-vdW-DF2": [-9.6, -10.2, -10.6, -10.9], "optB88-vdW": [-7.7, -8.7, -9.3, -9.7], "HSE06-D3(BJ)": [-8.7, -9.5, -10.0, -10.4], "ωB97M-V": [-7.5, -8.5, -9.2, -9.6], "spread": [2.1, 1.7, 1.4, 1.3]}}, "reactions": [{"equation": "Si–H* + Hacac → Si–acac* + H₂", "vibrations": "calculated", "over_its_transition_state_from_the_bound_molecule": {"log10_prefactor_per_second_at_250_C": 12.4, "arrhenius_activation_energy_eV_at_250_C": {"r²SCAN+rVV10": 1.18, "rev-vdW-DF2": 1.15, "optB88-vdW": 1.19, "HSE06-D3(BJ)": 1.28, "ωB97M-V": 1.51}, "log10_rate_constant_per_second": {"r²SCAN+rVV10": [-1.7, 1.0, 2.8, 4.1], "rev-vdW-DF2": [-1.3, 1.3, 3.1, 4.4], "optB88-vdW": [-1.8, 0.9, 2.8, 4.1], "HSE06-D3(BJ)": [-2.9, 0.0, 2.0, 3.4], "ωB97M-V": [-5.6, -2.2, 0.2, 1.9], "spread": [4.3, 3.5, 2.9, 2.5]}}, "log10_reverse_rate_constant_per_second": {"r²SCAN+rVV10": [-5.5, -2.5, -0.4, 1.0], "rev-vdW-DF2": [-5.9, -2.8, -0.7, 0.8], "optB88-vdW": [-6.7, -3.5, -1.3, 0.3], "HSE06-D3(BJ)": [-5.3, -2.3, -0.3, 1.2], "ωB97M-V": [-8.1, -4.6, -2.2, -0.5], "spread": [2.8, 2.3, 1.9, 1.7]}, "desorption_of_its_by_product": {"log10_prefactor_per_second_at_250_C": 12.4, "arrhenius_activation_energy_eV_at_250_C": {"optB88-vdW": 0.01, "ωB97M-V": 0.01}, "log10_rate_constant_per_second": {"r²SCAN+rVV10": [12.6, 12.6, 12.6, 12.5], "rev-vdW-DF2": [12.5, 12.5, 12.5, 12.4], "optB88-vdW": [12.2, 12.3, 12.3, 12.2], "HSE06-D3(BJ)": [12.4, 12.4, 12.4, 12.4], "ωB97M-V": [12.2, 12.2, 12.2, 12.2], "spread": [0.4, 0.4, 0.4, 0.3]}}, "log10_chance_that_a_colliding_molecule_reacts_before_it_leaves": {"r²SCAN+rVV10": [-15.4, -13.3, -11.9, -10.9], "rev-vdW-DF2": [-15.3, -13.3, -11.9, -10.8], "optB88-vdW": [-13.9, -12.1, -10.9, -9.9], "HSE06-D3(BJ)": [-16.0, -13.9, -12.4, -11.2], "ωB97M-V": [-17.5, -15.0, -13.3, -12.1], "spread": [3.6, 2.9, 2.4, 2.2]}, "log10_rate_per_site_per_second_if_it_were_the_only_reaction": {"r²SCAN+rVV10": [-11.0, -9.0, -7.6, -6.6], "rev-vdW-DF2": [-10.9, -8.9, -7.6, -6.5], "optB88-vdW": [-9.4, -7.7, -6.5, -5.7], "HSE06-D3(BJ)": [-11.6, -9.5, -8.0, -6.9], "ωB97M-V": [-13.0, -10.6, -9.0, -7.8], "spread": [3.6, 2.9, 2.5, 2.1]}}, {"equation": "Hacac → acac* + H*, by O–H scission, opening one of the face's Si–Si bonds", "note": "By r²SCAN+rVV10 at 350 °C its product mostly falls back, so its rate rests on the assumed further step, and would be higher if that is quicker.", "vibrations": "calculated and estimated", "over_its_transition_state_from_the_bound_molecule": {"log10_prefactor_per_second_at_250_C": 12.2, "log10_rate_constant_per_second": {"r²SCAN+rVV10": [-3.5, -0.5, 1.5, 3.0], "rev-vdW-DF2": [-2.6, 0.2, 2.1, 3.5], "optB88-vdW": [-3.0, -0.1, 1.9, 3.3], "HSE06-D3(BJ)": [-3.7, -0.6, 1.4, 2.9], "spread": [1.1, 0.8, 0.7, 0.6]}}, "log10_rate_per_site_per_second_if_it_were_the_only_reaction": {"r²SCAN+rVV10": [-12.8, -10.5, -9.7, -10.1], "rev-vdW-DF2": [-12.3, -10.1, -9.9, -10.4], "optB88-vdW": [-10.6, -8.7, -8.0, -8.7], "HSE06-D3(BJ)": [-12.4, -10.2, -10.1, -10.6], "spread": [2.2, 1.8, 2.1, 1.9]}}, {"equation": "Hacac → C₅H₈O₂*, with new covalent bonds", "note": "By r²SCAN+rVV10 at 450 °C its product mostly falls back, so its rate rests on the assumed further step, and would be higher if that is quicker.", "vibrations": "calculated and estimated", "over_its_transition_state_from_the_bound_molecule": {"log10_prefactor_per_second_at_250_C": 11.9, "log10_rate_constant_per_second": {"r²SCAN+rVV10": [-5.3, -2.0, 0.3, 1.9], "rev-vdW-DF2": [-4.4, -1.3, 0.8, 2.4], "optB88-vdW": [-5.1, -1.9, 0.4, 2.0], "HSE06-D3(BJ)": [-5.7, -2.3, 0.0, 1.6], "spread": [1.3, 1.0, 0.8, 0.8]}}, "log10_rate_per_site_per_second_if_it_were_the_only_reaction": {"r²SCAN+rVV10": [-14.5, -11.9, -10.2, -9.5], "rev-vdW-DF2": [-14.1, -11.5, -10.0, -10.1], "optB88-vdW": [-12.8, -10.5, -9.0, -8.8], "HSE06-D3(BJ)": [-14.4, -11.8, -10.0, -9.2], "spread": [1.7, 1.4, 1.2, 1.3]}}]}, "run_times": ["placing of the adsorbate's starts, by geometry alone: 4 s on 4 vCPUs (AMD EPYC).", "relaxations with a learned potential, and not DFT, 2 runs (95 atoms): 2 to 17 s each on one shared H100.", "anneals by molecular dynamics, and relaxations with a learned potential, and not DFT, 4 runs (93 to 95 atoms): 9 to 83 s each on one shared H100.", "search for poses with the learned potential PET-MAD-S 1.6.0 and D3 (95 atoms): 1,197 s on 16 vCPUs (AMD EPYC).", "r²SCAN+rVV10 relaxation, with the learned potential PET-MAD choosing the steps, 14 runs (80 to 95 atoms): 41 to 232 s each on 16 vCPUs (AMD EPYC, Intel Xeon).", "r²SCAN+rVV10 single point, with a search for lower electronic states, 24 runs (80 to 95 atoms): 53 to 194 s each on 16 vCPUs (AMD EPYC, Intel Xeon).", "r²SCAN+rVV10 relaxation of a molecule in the DFT code, with the learned potential PET-MAD choosing the steps, 2 runs (2 to 15 atoms): 27 to 41 s each on 8 vCPUs (AMD EPYC, Intel Xeon).", "r²SCAN+rVV10 single point of a molecule in the DFT code, with a search for lower electronic states, 2 runs (2 to 15 atoms): 29 to 55 s each on 8 vCPUs (AMD EPYC, Intel Xeon).", "search for the step's paths with the learned potential PET-MAD and D3(BJ), 2 runs (95 atoms): 3,465 to 5,360 s each on 16 vCPUs (AMD EPYC).", "first guesses at the step's saddles with the learned potential PET-MAD and D3(BJ), 2 runs (95 atoms): 199 to 392 s each on 16 vCPUs (AMD EPYC).", "searches for saddles and their ends with a learned potential, and not DFT, 6 runs (95 atoms): 31 to 338 s each on one shared H100.", "turning groups about their bonds, with no energies, 2 runs: 2 s each on 4 vCPUs (AMD EPYC).", "checks of the proposed structures with the learned potential PET-MAD and D3(BJ), 2 runs (95 atoms): 161 to 206 s each on 8 vCPUs (AMD EPYC).", "r²SCAN+rVV10 search for saddles and their ends in the DFT code, with the learned potential PET-MAD choosing the steps, 4 runs (95 atoms): 1,089 to 2,905 s each on 16 vCPUs (AMD EPYC, Intel Xeon).", "rev-vdW-DF2 single point, with a search for lower electronic states, 3 runs (80 to 95 atoms): 52 to 94 s each on 16 vCPUs (AMD EPYC).", "optB88-vdW single point, with a search for lower electronic states, 3 runs (80 to 95 atoms): 40 to 90 s each on 16 vCPUs (AMD EPYC, Intel Xeon).", "HSE06-D3(BJ) single point, with a search for lower electronic states, 3 runs (80 to 95 atoms): 13 to 23 s each on one H200.", "ωB97M-V single point, with a search for lower electronic states, 3 runs (80 to 95 atoms): 46 to 55 s each on one H200.", "rev-vdW-DF2 single point of a molecule in the DFT code, with a search for lower electronic states, 2 runs (2 to 15 atoms): 19 to 44 s each on 8 vCPUs (AMD EPYC, Intel Xeon).", "optB88-vdW single point of a molecule in the DFT code, with a search for lower electronic states, 2 runs (2 to 15 atoms): 12 to 19 s each on 8 vCPUs (AMD EPYC, Intel Xeon).", "HSE06-D3(BJ) single point of a molecule in the DFT code, with a search for lower electronic states, 2 runs (2 to 15 atoms): 25 to 35 s each on 8 vCPUs (AMD EPYC, Intel Xeon).", "rev-vdW-DF2 single points on 4 structures in the DFT code, with a search for lower electronic states (95 atoms): 365 s on 16 vCPUs (AMD EPYC).", "optB88-vdW single points on 4 structures in the DFT code, with a search for lower electronic states (95 atoms): 398 s on 16 vCPUs (AMD EPYC).", "HSE06-D3(BJ) single points on 4 structures in the DFT code, with a search for lower electronic states (95 atoms): 61 s on one H200.", "ωB97M-V single point of a molecule in the DFT code, with a search for lower electronic states, 2 runs (2 to 15 atoms): 55 to 61 s each on 8 vCPUs (AMD EPYC, Intel Xeon).", "rev-vdW-DF2 single points on 6 structures in the DFT code, with a search for lower electronic states (95 atoms): 524 s on 16 vCPUs (AMD EPYC).", "optB88-vdW single points on 6 structures in the DFT code, with a search for lower electronic states (95 atoms): 469 s on 16 vCPUs (AMD EPYC).", "HSE06-D3(BJ) single points on 6 structures in the DFT code, with a search for lower electronic states (95 atoms): 108 s on one H200.", "ωB97M-V single points on 6 structures in the DFT code, with a search for lower electronic states (95 atoms): 268 s on one H200.", "rev-vdW-DF2 single points on 3 structures in the DFT code, with a search for lower electronic states (95 atoms): 213 s on 16 vCPUs (AMD EPYC).", "optB88-vdW single points on 3 structures in the DFT code, with a search for lower electronic states (95 atoms): 340 s on 16 vCPUs (AMD EPYC).", "HSE06-D3(BJ) single points on 3 structures in the DFT code, with a search for lower electronic states (95 atoms): 42 s on one H200.", "r²SCAN+rVV10 force constants by finite differences in the DFT code, 14 runs (80 to 95 atoms): 125 to 1,480 s each on 16 vCPUs (AMD EPYC, Intel Xeon).", "r²SCAN+rVV10 force constants by finite differences in the DFT code, 2 runs (2 to 15 atoms): 86 to 761 s each on 8 vCPUs (Intel Xeon)."]}